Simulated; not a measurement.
{"what": "Modifying a surface, as before an etch: added HF, on GaN(0001), with OH on three in four of the top Ga atoms and H₂O on the rest", "coverage": "4 HF molecules in the cell, which is 3.8 per nm², or 1/3 for each (1×1) cell of the unreconstructed face", "series": "The coverage changes, through 1, 2, 4, 6 and 8 in the cell.", "method": "Plane-wave PAW DFT in our DFT code, with a smooth cutoff centred on 570 eV, a Γ-centred 2×2 mesh, a dipole correction, and Gaussian smearing of 0.02 eV, extrapolated to zero. Slabs and gases were relaxed in r²SCAN+rVV10. RPBE, rev-vdW-DF2 and HSE06 are single points on the r²SCAN+rVV10 structures and lattice, and of those only rev-vdW-DF2 has dispersion. The cell keeps the untreated lattice, so a modified layer can be strained. Energies have no zero-point, thermal or spin–orbit terms, and none is a barrier. Each slab's energy had a search for lower electronic states, spin-polarised ones included (a lighter one in HSE06). Each gas is the lowest of a few shapes, in each functional's own lowest spin, which needn't be the measured ground state.", "starting_surface": "Ga₄₈H₂₄N₄₈O₁₂, over 104.9 Å². The slab was cut from the bulk crystal, with 4 bilayers, and H on three in four of the back's N atoms, which fills its bands. The lowest 2 bilayers and those H are held. The top's arrangement is the lowest in DFT of several that annealing with the learned potential PET-MAD-S proposed. The slab is undoped, so the field of the crystal's spontaneous polarisation isn't screened by carriers.", "search": "Basin hopping with short anneals, on the learned potentials PET-MAD-XS and PET-MAD-S (1.6), which have no spin, tried 5,689 structures, with the added atoms on the surface, in its bonds and beneath it. From the lowest, 400 more were tried on another learned potential. The lowest structures at a neighbouring coverage (after a further search) and with other added elements were also tried here, first on a learned potential. The structure shown was missed by this coverage's own search, and found by a further search from a neighbouring coverage's lowest. The surface's own atoms could move, but none was added or lost. A structure didn't count if a molecule had come off (but for a hydride that hydrogen bonds hold), if two like added atoms had bonded, if one lay among the held atoms, or if it stood over 6 Å above the starting top. DFT calculated 29 of them and relaxed 24, with PET-MAD-S choosing the optimiser's steps. The lowest in this cell needn't be the real surface's form, nor one that it can reach.", "known_errors": "This surface's values haven't been checked against measurements. On elemental metals, r²SCAN+rVV10 overbound 14 measured adatoms by a mean 12% of their bonds (0.41 eV), and RPBE erred by 5%. Against nine measured enthalpies of reactions among main-group gases, the bare electronic energies were off by a mean 2% (0.16 eV) in r²SCAN+rVV10, 8% in RPBE, 5% in rev-vdW-DF2 and 2% in HSE06. Against four of tungsten's fluorides, which also lack spin–orbit coupling, r²SCAN+rVV10 overbound by a mean 7% (0.9 eV). Removal energies haven't been checked against measurements, and aren't etch rates. They can jump by several eV between coverages, with how well the hole heals. Of about 1,600 whose remaining atoms another calculation also reached, a fifth were over 10% lower with the rest in its lowest known form. RPBE's removal energies can be far below the others'. In one test each on Si, TiN and HfO₂, relaxing the slabs in RPBE at its own volume raised them by 1, 5 and 19% (up to 0.65 eV), which closed under a fifth of that difference. A second search, twice as hard and from another seed, ended over 0.05 eV a cell above or below the first in 3 of 78 plain overlayers, and in 33 of 76 rebuilt layers. Those 33 differed by a median 3% of the mean reaction energy (0.04 eV), and four by over 10%. On the same structures and one k-point, VASP differed from our DFT code by a mean 0.7% in both 173 reaction energies (0.01 eV) and 100 removal energies (0.03 eV). Lower structures can still have been missed. A rebuilt layer's shift of levels depends on the structure that its search ended in, which all the methods share. In 76 such layers a second search moved it by a mean 22% (0.24 eV) in r²SCAN+rVV10, and by up to 2 eV, with a change of sign. It moved 78 plain overlayers' shifts by a mean 4%, and seven of those by 0.05 to 0.5 eV.", "lowest_structure_in_r²SCAN+rVV10": "Back bonds broken in the cell: 8. Added atoms that lie beneath a neighbour, other than H on N, O or a halogen: 0. Atoms other than H, N, O, S and halogens that lie over 1.2 Å from the starting places that they best match: 2 Ga (up to 5.7 Å; 2 lifted by over 1.5 Å, and at most 2.9). Still whole: 0 of the 4 HF. New bonds among the surface's own atoms: 1 Ga–N. New bonds to the starting surface's terminal groups aren't counted, though those can take part. The starting surface had 1 H₂O more. Formed, and still on the surface: 1 NH₃ (1 bonded to an atom of the surface).", "reaction_energies_eV (negative is downhill)": [{"reaction": "HF(g) → HF(surface, split or whole)", "mean_from_the_starting_surface": {"r²SCAN+rVV10": -1.54, "RPBE": -1.16, "rev-vdW-DF2": -1.31, "HSE06": -1.39}, "methods_on_its_sign": "they agree", "mean_from_2_to_4_in_the_cell": {"r²SCAN+rVV10": -1.43, "RPBE": -0.8, "rev-vdW-DF2": -1.21, "HSE06": -1.17}}], "taking_off_an_atom": {"about": "The energy to take one atom of the surface into the gas, alone or with ligands from within 5 Å. PET-MAD-S ranked up to 12 unlike atoms that have enough within that reach, mostly with only their own and the nearest others, and DFT relaxed what the easiest of those left behind. That had no further search, so each value is an upper bound on its reaction's energy in this cell. A lone atom was taken from a modified site. Bonds and moves are net changes, since a like atom can drop into the hole. Only these products were tried.", "from_this_surface": [{"leaves_as": "GaF₃(g)", "its_unpaired_electrons_in_r²SCAN+rVV10": 0, "energy_eV": {"RPBE": 2.23, "rev-vdW-DF2": 3.41, "HSE06": 3.45}, "methods_on_the_sign": "they agree", "bonds_cut": {"Ga–O": 3, "Ga–N": 1, "Ga–F": 2}, "net_bonds_gained_by_the_rest": {"Ga–N": 1, "Ga–O": -1}, "its_ligands": "It had 2 of its 3 ligands, and took 1 from other atoms.", "atoms_tried": 2, "largest_move_of_the_rest_Å": 3.49}, {"leaves_as": "NH₃(g)", "its_unpaired_electrons_in_r²SCAN+rVV10": 0, "energy_eV": {"RPBE": 1.02, "rev-vdW-DF2": 1.52, "HSE06": 1.38}, "methods_on_the_sign": "they agree", "bonds_cut": {"Ga–N": 1}, "its_ligands": "It had 3 of its 3 ligands already.", "atoms_tried": 1, "largest_move_of_the_rest_Å": 0.86}]}, "the_modified_layer": {"about": "All in r²SCAN+rVV10, as means over each group. For the surface's own atoms, two numbers are the values before and after the modification. Bonds are judged by distance. A back bond joins two of the starting surface's atoms, other than H and terminal groups, and counts as broken once it's 25% longer or another atom has gone into it. ICOHP (more negative for a stronger covalent bond, and not a bond energy) and the bond order ICOBI come from our DFT code's own, still provisional projection, and compare only between bonds of the same elements. Bader's charges are left out where their basins are in doubt. Löwdin's depend on the projection, and show only trends. The starting surface already has atoms like the added ones, so which count as added, here and in the structure, goes only by matching their places, and differs from the net change. That also counts any contact that has only slipped across our limit for a bond, with hardly a move.", "added_atoms": [{"atoms": "3 F, bonded to 1 Ga", "height_over_those_Å": 1.41, "Bader_charge_e": -0.78, "Löwdin_charge_e": -0.54, "F–Ga": {"length_Å": 1.814, "ICOHP_eV": -6.33, "ICOBI": 0.56}}, {"atoms": "1 F, bonded to 2 Ga", "height_over_those_Å": 0.97, "Bader_charge_e": -0.77, "Löwdin_charge_e": -0.48, "F–Ga": {"length_Å": 1.952, "range_Å": [1.91, 1.99], "ICOHP_eV": -4.24, "ICOBI": 0.36}}, {"atoms": "4 H, bonded to 1 N", "height_over_those_Å": 0.36, "Bader_charge_e": 0.38, "Löwdin_charge_e": 0.3, "H–N": {"length_Å": 1.02, "ICOHP_eV": -9.27, "ICOBI": 0.85}}], "net_change_in_the_count_of_H_atoms, by_their_bonds_to_atoms_other_than_H": {"H on N": 7, "H on O": -3}, "lowest_and_highest_added_atom_over_the_starting_top_Å": [-2.71, 1.86], "mean_distance_to_the_nearest_like_added_atom_Å": {"H": 1.82, "F": 3.23}, "the_surface's_atoms": [{"atoms": "1 Ga, bonded to 1 F of the added atoms", "rise_Å": -0.09, "Bader_charge_e": [1.74, 1.84], "change_of_Löwdin_charge_e": 0.12, "back_bonds_an_atom": {"before": 3.0, "kept": 2.0, "broken": 1.0}, "kept_back_bonds": {"to": "N", "length_Å": [1.951, 1.948], "ICOHP_eV": [-5.57, -5.43], "ICOBI": [0.647, 0.629]}}, {"atoms": "2 lifted Ga, bonded to 2 F of the added atoms", "rise_Å": 2.91, "Bader_charge_e": [1.74, 2.09], "change_of_Löwdin_charge_e": 0.3, "back_bonds_an_atom": {"before": 3.0, "kept": 0.0, "broken": 3.0, "new": {"N": 0.5}}}, {"atoms": "4 N, bonded to 1 H of the added atoms", "rise_Å": -0.02, "Bader_charge_e": [-1.66, -1.49], "change_of_Löwdin_charge_e": 0.04, "back_bonds_an_atom": {"before": 4.0, "kept": 3.0, "broken": 1.0}, "kept_back_bonds": {"to": "Ga", "length_Å": [1.937, 1.944], "ICOHP_eV": [-5.79, -5.6], "ICOBI": [0.674, 0.64]}}], "broken_back_bonds_in_the_cell": 8, "held_by_hydrogen_bonds_alone": {"H₂O": 1}}, "levels_eV": {"about": "The edges are the highest filled and lowest empty levels on the mesh, from the vacuum over the top face. The whole slab's are often states of its untreated back, so the upper half's take only levels with a third or more of their weight above about the starting slab's middle, and can jump by 1 eV or more as a level crosses that share. They are a thin slab's, which may be surface states, and aren't the bulk's ionisation energy or electron affinity.", "edges": {"r²SCAN+rVV10": {"before": {"whole_slab": [-6.54, -3.9], "upper_half": [-6.54, -3.06]}, "after": {"whole_slab": [-7.35, -4.63], "upper_half": [-7.35, -3.74]}}, "HSE06": {"before": {"whole_slab": [-7.14, -3.73], "upper_half": [-7.14, -2.93]}, "after": {"whole_slab": [-8.0, -4.49], "upper_half": [-8.0, -3.64]}}}, "rise_of_the_vacuum_level_over_the_held_atoms'_potential": {"RPBE": 0.73, "rev-vdW-DF2": 0.72, "HSE06": 0.78}}, "other_structures": {"others_that_r²SCAN+rVV10_relaxed_to_within_0.01_to_0.2_eV_a_cell": 3, "some_with_other_sites_or_bonds (which needn't be the next lowest)": [{"r²SCAN+rVV10_energy_above_this_one_eV_a_cell": 0.7, "added_atoms": "4 F bonded to 1 Ga; 4 H bonded to 1 N. Broken bonds of the surface's own: 7."}, {"r²SCAN+rVV10_energy_above_this_one_eV_a_cell": 0.93, "added_atoms": "4 F bonded to 1 Ga; 3 H bonded to 1 N; 1 H bonded to 1 O. Broken bonds of the surface's own: 7."}, {"r²SCAN+rVV10_energy_above_this_one_eV_a_cell": 1.81, "added_atoms": "3 F bonded to 1 Ga; 2 H bonded to 1 N; 2 H bonded to 1 O; 1 F bonded to 1 Ga, with at least one of those over 0.6 Å above it. Broken bonds of the surface's own: 3."}]}, "structure": {"about": "Relaxed in r²SCAN+rVV10, in Cartesian Å, and without its 57 deepest atoms.", "cell": [[11.006, 0.0, 0.0], [-5.503, 9.531, 0.0], [0.0, 0.0, 31.0]], "added": ["F 8.63 0.98 15.59", "F 5.05 6.22 15.44", "F 2.90 7.80 15.27", "F -0.92 4.87 13.10", "H -4.06 7.28 11.11", "H 0.06 7.84 11.09", "H -1.54 8.72 11.06", "H 6.94 5.46 11.02"], "others": ["H 0.08 0.12 16.16", "H 3.34 4.40 15.79", "H 5.49 8.06 15.66", "H 7.01 1.52 15.44", "N 5.49 9.04 15.35", "O 2.72 4.83 15.19", "O 6.29 1.83 14.86", "H -4.72 9.17 14.70", "H 2.42 4.17 14.51", "H 6.69 2.59 14.37", "Ga 3.76 9.34 14.34", "Ga 3.68 6.38 14.25", "H 4.92 1.54 13.87", "H 6.99 0.68 13.76", "H -0.14 1.75 13.63", "H 1.23 5.89 13.62", "H 5.49 4.78 13.55", "H 8.16 3.94 13.52", "H 2.78 0.25 13.51", "H 2.64 2.49 13.45", "O 1.91 3.11 13.27", "O 7.59 0.08 13.24", "O -3.57 9.38 13.24", "O 10.12 1.30 13.21", "O 4.20 1.46 13.21", "O 7.30 3.63 13.19", "O 4.28 7.87 13.18", "O 2.00 6.25 13.16", "O 4.63 5.00 13.15", "Ga 1.80 0.06 11.45", "Ga 1.83 3.20 11.43", "Ga 4.58 1.60 11.43", "Ga 7.37 3.18 11.41", "Ga 7.38 0.03 11.41", "Ga 4.54 7.93 11.39", "Ga 10.09 1.58 11.36", "Ga 1.87 6.31 11.32", "Ga 4.58 4.77 11.31", "Ga -0.94 4.82 11.31", "N 6.42 1.60 10.81", "N -1.82 3.17 10.75", "N 0.92 1.62 10.75", "N 1.01 7.95 10.74", "N 3.67 3.18 10.74", "N -4.64 8.04 10.74", "N 0.91 4.76 10.73", "N 9.17 0.00 10.71", "N 3.60 0.07 10.69", "N 3.68 6.35 10.68", "N 6.39 4.69 10.66", "O -1.79 6.29 10.64", "Ga 6.41 1.59 8.82", "Ga -1.83 6.35 8.81", "Ga 0.92 1.59 8.81", "Ga -1.83 3.17 8.80", "Ga 3.67 3.17 8.80", "Ga 0.92 4.76 8.79", "Ga -4.58 7.95 8.78", "Ga 0.91 7.95 8.78", "Ga 9.17 0.00 8.78", "Ga -1.84 9.53 8.77", "Ga 3.67 6.35 8.75", "Ga 6.43 4.77 8.74", "N 7.33 0.00 8.15", "N 4.59 1.59 8.15", "N -0.92 7.94 8.15", "N -3.67 6.36 8.14", "N 7.34 3.17 8.14", "N -0.91 1.59 8.14", "N -0.92 4.76 8.14", "N 1.83 6.36 8.14", "N 1.84 3.17 8.14", "N 1.83 0.01 8.14", "N 4.59 7.95 8.14", "N 4.59 4.76 8.13"]}, "run_times": ["r²SCAN+rVV10 relaxation of the starting surface in our DFT code, with other functionals' single points (132 atoms): 542 s on 16 vCPUs (AMD EPYC).", "r²SCAN+rVV10 relaxations of a gas in our DFT code, with other functionals' single points, 3 runs (2 to 4 atoms): 56 to 1,851 s each on 8 vCPUs (AMD EPYC, Intel Xeon).", "relaxations with the treatment undone, on the learned potential PET-MAD-S (1.6): 71 s on 16 vCPUs (Intel Xeon 6975P-C).", "HSE06 single points in our DFT code, from r²SCAN+rVV10's states (132 atoms): 793 s on 32 vCPUs (AMD EPYC).", "basin hopping on the learned potentials PET-MAD-XS and PET-MAD-S (1.6), 5 runs (140 atoms): 2,149 to 3,383 s each on 16 vCPUs (AMD EPYC).", "random changes to structures, with no calculation, 2 runs: 12 to 13 s each on 4 vCPUs (AMD EPYC, Intel Xeon).", "relaxations with a learned potential, and not DFT, 6 runs (140 atoms): 2 to 47 s each on one shared H100.", "r²SCAN+rVV10 relaxations of a coverage's candidates in our DFT code, with other functionals' single points, 4 runs (140 atoms): 449 to 2,736 s each on 16 vCPUs (AMD EPYC, Intel Xeon 6975P-C).", "r²SCAN+rVV10 relaxations of the surfaces that products leave behind, in our DFT code, with other functionals' single points (136 atoms): 1,809 s on 16 vCPUs (AMD EPYC 9755).", "HSE06 single points in our DFT code, from r²SCAN+rVV10's states (140 atoms): 92 s on one H100."]}